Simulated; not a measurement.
{"formula": "Rb5SiAs3", "space_group": "Pnma", "property": "electric field gradients and quadrupole couplings", "method": {"name": "r²SCAN+rVV10", "program": "dft", "known_error": "In our tests on 74 crystals, 83 quadrupole couplings of various elements lay typically 10% from the measured ones, and within 25% four times in five, though small ones can be far off."}, "notes": ["The gradients are for atoms at rest. Vzz is the tensor's principal value of largest size. A coupling is the size of eQVzz/h, for the isotope's tabulated quadrupole moment Q (Stone, IAEA, INDC(NDS)-0833, 2021). A site's number counts its element's sites in the structure's order."], "caution": "Some of these results are doubtful; see the notes after them.", "values": {"sites": {"Rb1": {"Vzz_1e21_V_per_m2": -1.61, "asymmetry": 0.84, "isotope": "87Rb", "quadrupole_coupling_size_MHz": 5.19, "highest_NQR_line_MHz": 2.88}, "Rb2": {"Vzz_1e21_V_per_m2": 3.68, "asymmetry": 0.51, "isotope": "87Rb", "quadrupole_coupling_size_MHz": 11.9, "highest_NQR_line_MHz": 6.19}, "Rb3": {"Vzz_1e21_V_per_m2": 3.71, "asymmetry": 0.94, "isotope": "87Rb", "quadrupole_coupling_size_MHz": 12.0, "highest_NQR_line_MHz": 6.81}, "Rb4": {"Vzz_1e21_V_per_m2": 5.17, "asymmetry": 0.68, "isotope": "87Rb", "quadrupole_coupling_size_MHz": 16.7, "highest_NQR_line_MHz": 8.97}, "Rb5": {"Vzz_1e21_V_per_m2": 4.1, "asymmetry": 0.08, "isotope": "87Rb", "quadrupole_coupling_size_MHz": 13.2, "highest_NQR_line_MHz": 6.63}, "Si": {"Vzz_1e21_V_per_m2": 5.46, "asymmetry": 0.08}, "As1": {"Vzz_1e21_V_per_m2": -15.9, "asymmetry": 0.54, "Vzz_axis": "at 89° to its shortest bond (to Si)", "isotope": "75As", "quadrupole_coupling_size_MHz": 120, "highest_NQR_line_MHz": 62.7}, "As2": {"Vzz_1e21_V_per_m2": -13.8, "asymmetry": 0.66, "Vzz_axis": "at 89° to its shortest bond (to Si)", "isotope": "75As", "quadrupole_coupling_size_MHz": 104, "highest_NQR_line_MHz": 55.5}, "As3": {"Vzz_1e21_V_per_m2": -14.5, "asymmetry": 0.95, "Vzz_axis": "at 89° to its shortest bond (to Si)", "isotope": "75As", "quadrupole_coupling_size_MHz": 109, "highest_NQR_line_MHz": 62.0}}}, "structure": {"cell": {"a": 14.053, "b": 5.629, "c": 15.383}, "sites": [["Rb", "4c", 0.057, 0.25, 0.1529], ["Rb", "4c", 0.068, 0.25, 0.446], ["Rb", "4c", 0.1171, 0.25, 0.6827], ["Rb", "4c", 0.2834, 0.25, 0.2885], ["Rb", "4c", 0.3544, 0.25, 0.5449], ["Si", "4c", 0.2606, 0.25, 0.9254], ["As", "4c", 0.0993, 0.25, 0.9063], ["As", "4c", 0.3136, 0.25, 0.0659], ["As", "4c", 0.365, 0.25, 0.8097]], "relaxed_in": "r²SCAN+rVV10", "starting_structure": "a measured one from the Crystallography Open Database"}, "ground_state": {"method": "r²SCAN+rVV10", "program": "dft", "energy_above_hull_meV_per_atom": 0, "magnetic_order": "none"}, "notes_on_the_results": {"notes": ["By Löwdin's projections, As1's p orbital along the axis of Vzz holds 1.70 electrons, and the two across it 1.35 each on average; As2's p orbital along the axis of Vzz holds 1.70 electrons, and the two across it 1.36 each on average; As3's p orbital along the axis of Vzz holds 1.68 electrons, and the two across it 1.34 each on average. These counts move charge from anions to cations, so they compare only between sites with like neighbours, and to about 0.03 electron. In our tests such counts followed large changes of a gradient, but not always those of about 10%.", "Where the asymmetry is near 1, Vzz's sign and axis say little.", "The remaining notes are on the crystal's structure and ground state.", "At its size, the gap in r²SCAN+rVV10 is typically 20 to 40% too narrow, by our tests, and can be under half the real one."]}, "run_times": {"this_property": ["r²SCAN+rVV10 single point with electric field gradients (36 atoms, 32 k-points): 35 s on 16 vCPUs (AMD EPYC).", "r²SCAN+rVV10 single point (36 atoms, 32 k-points): 59 s on 16 vCPUs (AMD EPYC).", "Together these used 25 vCPU-minutes."]}}